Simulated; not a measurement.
{"film": "amorphous In–Ga–Zn oxide (In:Ga:Zn = 2:1:3)", "defect": "one added H", "method": "Plane-wave PAW DFT in VASP 6.6.1, with the potentials In_d, Ga_d_GW, Zn, O and H, at 450 eV, in a periodic amorphous cell of about 72 metal atoms, made self-consistent at the one k-point (¼, ¼, ¼). Each run begins with a rough one in PBEsol, which in a charged cell gives a BRMIX warning, as it starts from neutral atoms. Every run is a single point at a structure that r²SCAN relaxed in our DFT code, in a cell that a learned potential had quenched. A defect's structure is a minimum from a search about one site. It needn't be the lowest there, nor its charge the stable one. The cell has one defect for about 100 O, and a uniform background cancels any charge. Its O are matched to the perfect film's by the least movement, which also names any vacant site, and a distance from the defect is from the nearest of that site and its H. The O K edge is the absorption of X-rays by one O's 1s electron, in the dipole approximation, as the mean of three polarisations. The cell is made self-consistent, without spin, with a whole 1s electron or half of one taken from that O and from the cell, in the meta-GGA r²SCAN or LAK. With that density held, the empty levels are found at four special k-points. A line's energy is its level, plus the cost in total energy of the whole hole in the same functional, plus one constant for each method, which puts crystalline ZnO's highest peak at 537.6 eV, the median of seven published spectra, which span 1.1 eV. Lines are Gaussians, 1 eV wide at half height, and there are no vibrations or excitations of a second electron. Everything is for 528 to 548 eV. The edge is where the cross-section first reaches 0.25 Mb, the mean energy is weighted by it, and a peak is a maximum that stands out by 3% of the highest. An initial-state shift is the depth of r²SCAN's 1s level with no hole, less the mean in the perfect cell. For that, the levels of the half of the atoms that lie furthest from the defect are aligned with the perfect cell's. The O is the hydroxyl's, or at a vacancy the one within 4 Å whose level the vacancy changes most, up or down. It's compared with the O at the same site of the perfect film. A film's spectrum would be the mean over all its O. The initial-state shifts aren't corrected for the charged defect's periodic images or background. In, Ga and Zn count as bonded to O within 2.65, 2.35 and 2.5 Å, and to H within 2.45, 2.2 and 2.25, and H to O within 1.3.", "film's_making": "The film is modelled by 7 cubic, periodic and stoichiometric cells of 162 atoms, with no surface and no hydrogen of their own. A learned potential cooled each from a melt, at 10 K/ps from 1,900 to 700 K, at no pressure. 3 more of this film's cells were dropped for beginning to crystallise. r²SCAN relaxed the cells to zero pressure, though a cube keeps a shear stress of about 1 GPa, and aged them: it put a vacancy (neutral, and +2) or a proton at each O, or a hydride beside each metal atom, relaxed, undid that and relaxed again, and kept any form that was over 0.04 eV lower with no O–O or metal–metal bond. A wider search can still find lower ones. A sputtered or ALD film isn't made so, and its structure may differ.", "known_errors": "At three sites in r²SCAN with a whole hole, a 3×3×3 mesh in place of the four k-points changed the cross-section by 1% on average, and moved the edge and peaks by at most 0.1 eV, though a faint peak can come or go. No larger cell was tried, and no second code has repeated a spectrum.", "lab_check": "Six measured peaks of crystalline β-Ga₂O₃, In₂O₃ and Mg(OH)₂ were compared with our nearest ones. On the scale that we had fixed beforehand, from the highest peaks of ZnO and MgO, r²SCAN's with a whole hole were 1.0 eV off on average, or 30% of the peaks' spacing, which misses our bar of 15%. That matched different peaks of MgO, so after seeing the spectra we set the scale here on ZnO alone. On it the miss is 0.5 eV (15%) with a whole hole in either functional, which is no fresh test. Half a hole does as well on the oxides, but gives no separate first peak in the hydroxide. The heights weren't checked, and we found no measured spectrum of a film like these or of a defect.", "series": "O K edges: added H atoms in amorphous In–Ga–Zn oxide (In:Ga:Zn = 2:1:3)", "cell": {"name": "cell 2, site 126", "atoms_with_no_defect": "In24 Ga12 Zn36 O90", "side_Å": 12.63, "film's_density_g/cm³": 6.06}, "charge": "+1", "hydrogen_is": "a hydroxyl", "atoms_within_4_Å_of_the_defect_or_described_below,_by_their_numbers_in_this_cell,_xyz_in_Å": "H 162: 0.00 0.00 0.00; O 100: 0.20 -0.28 0.91; O 87: 1.43 1.09 -0.82; Zn 38: 1.25 1.44 1.21; Zn 36: -1.43 -0.35 1.87; Ga 26: 1.73 -0.58 -1.68; O 105: 0.19 -1.82 -2.03; O 126: -2.52 -1.08 0.28; In 8: -1.43 -2.36 -0.87; In 3: 1.73 -1.97 1.24; O 114: -2.37 1.20 -1.78; O 149: 2.54 -1.84 -0.59; O 85: -0.07 -3.10 0.83; O 136: 3.02 0.31 1.55; O 144: -2.36 1.28 2.20; O 134: -1.10 3.32 -0.06; O 146: 0.60 1.55 3.14; In 19: -3.62 0.75 -0.15; Ga 31: -1.63 2.84 -1.72; O 128: 1.09 -1.78 3.15; Zn 69: 2.05 2.75 -1.59; O 139: 1.62 -0.12 -3.48; Zn 71: 3.79 1.11 -0.09", "O": "atom 100", "is": "a hydroxyl's O", "neighbours_(and_how_many_O_each_metal_has)": "Zn at 1.89 Å (4 O), Zn at 2.04 Å (5 O), In at 2.30 Å (6 O); H at 0.970 Å", "from_the_defect_Å": 0.97, "in_the_perfect_film": "Zn at 1.90 Å (4 O), Zn at 1.99 Å (5 O), In at 2.18 Å (5 O), Ga at 2.19 Å (5 O)", "moved_from_there_Å": 0.39, "initial-state_shift_in_r²SCAN_eV": 0.67, "of_which_the_change_from_the_perfect_film_eV": 1.2, "absorption_in_the_perfect_film": {"cross-section_in_Mb_at_every_0.5_eV_from_528_eV": {"r²SCAN, whole hole": "0.00 0.00 0.00 0.00 0.01 0.02 0.07 0.15 0.29 0.47 0.77 1.09 1.09 0.85 0.66 0.55 0.54 0.61 0.64 0.63 0.70 0.82 0.84 0.83 0.80 0.65 0.53 0.46 0.42 0.42 0.43 0.41 0.38 0.35 0.35 0.36 0.37 0.37 0.36 0.35 0.34", "r²SCAN, half a hole": "0.00 0.00 0.00 0.01 0.03 0.06 0.12 0.20 0.28 0.42 0.73 1.07 1.12 0.99 0.77 0.64 0.64 0.65 0.63 0.68 0.87 0.98 0.96 1.03 1.01 0.84 0.68 0.57 0.55 0.58 0.56 0.50 0.45 0.42 0.42 0.42 0.43 0.43 0.41 0.40 0.40", "LAK, whole hole": "0.00 0.00 0.00 0.00 0.01 0.03 0.08 0.18 0.31 0.51 0.80 1.07 1.01 0.77 0.62 0.52 0.51 0.58 0.60 0.61 0.68 0.78 0.80 0.81 0.78 0.64 0.51 0.44 0.40 0.41 0.42 0.40 0.37 0.35 0.34 0.36 0.36 0.36 0.35 0.34 0.33"}, "peaks_in_eV_(and_Mb)": {"r²SCAN, whole hole": "533.7 (1.14), 538.8 (0.85)", "r²SCAN, half a hole": "533.8 (1.13), 539.7 (1.05)", "LAK, whole hole": "533.6 (1.10), 539.7 (0.81)"}, "edge_eV": {"r²SCAN, whole hole": 531.88, "r²SCAN, half a hole": 531.82, "LAK, whole hole": 531.79}, "mean_energy_eV": {"r²SCAN, whole hole": 538.67, "r²SCAN, half a hole": 538.89, "LAK, whole hole": 538.66}}, "absorption_with_the_defect": {"cross-section_in_Mb_at_every_0.5_eV_from_528_eV": {"r²SCAN, whole hole": "0.00 0.00 0.00 0.00 0.00 0.00 0.00 0.00 0.01 0.03 0.08 0.18 0.35 0.57 0.92 1.34 1.39 1.18 0.92 0.70 0.69 0.79 0.87 0.87 0.77 0.66 0.61 0.64 0.67 0.66 0.60 0.54 0.49 0.45 0.42 0.44 0.44 0.41 0.42 0.42 0.41", "r²SCAN, half a hole": "0.00 0.00 0.00 0.00 0.00 0.00 0.00 0.01 0.02 0.04 0.07 0.13 0.19 0.30 0.56 0.91 1.07 1.10 1.02 0.86 0.83 0.94 1.02 1.05 0.98 0.83 0.76 0.79 0.83 0.82 0.75 0.67 0.62 0.56 0.57 0.59 0.56 0.55 0.53 0.51 0.51", "LAK, whole hole": "0.00 0.00 0.00 0.00 0.00 0.00 0.00 0.00 0.01 0.04 0.10 0.22 0.42 0.63 0.93 1.29 1.36 1.13 0.85 0.65 0.64 0.73 0.81 0.83 0.77 0.66 0.59 0.61 0.65 0.65 0.60 0.54 0.50 0.47 0.42 0.43 0.44 0.41 0.40 0.41 0.41"}, "peaks_in_eV_(and_Mb)": {"r²SCAN, whole hole": "535.8 (1.42), 539.2 (0.88), 542.1 (0.67)", "r²SCAN, half a hole": "536.5 (1.10), 539.5 (1.05), 542.1 (0.84), 545.3 (0.59)", "LAK, whole hole": "535.8 (1.38), 539.4 (0.83), 542.2 (0.66)"}, "edge_eV": {"r²SCAN, whole hole": 533.73, "r²SCAN, half a hole": 534.34, "LAK, whole hole": 533.6}, "mean_energy_eV": {"r²SCAN, whole hole": 539.71, "r²SCAN, half a hole": 540.42, "LAK, whole hole": 539.68}}, "change_from_the_perfect_film_eV": {"edge": {"r²SCAN, whole hole": 1.85, "r²SCAN, half a hole": 2.52, "LAK, whole hole": 1.81}, "mean energy": {"r²SCAN, whole hole": 1.03, "r²SCAN, half a hole": 1.53, "LAK, whole hole": 1.03}}, "run_times": ["r²SCAN ground state, with core levels and field gradients, in VASP, 2 runs (162 to 163 atoms): 604 to 1,687 s each on 16 vCPUs (AMD EPYC, Intel Xeon).", "r²SCAN single point with a core hole, and its absorption at that density, in VASP, 2 runs (162 to 163 atoms): 1,889 to 1,916 s each on 16 vCPUs (AMD EPYC, Intel Xeon).", "r²SCAN single point with half a core hole, and its absorption at that density, in VASP, 2 runs (162 to 163 atoms): 1,730 to 2,388 s each on 16 vCPUs (AMD EPYC).", "LAK single point with a core hole, and its absorption at that density, in VASP, 2 runs (162 to 163 atoms): 1,499 to 2,080 s each on 16 vCPUs (AMD EPYC, Intel Xeon).", "LAK ground state, with core levels and field gradients, in VASP, 2 runs (162 to 163 atoms): 448 to 516 s each on 16 vCPUs (AMD EPYC, Intel Xeon)."]}